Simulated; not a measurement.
{"material": "amorphous Al₄₆Hf₂₇Ti₂₇ oxide", "family": "amorphous high-κ oxides", "design": {"base": "Al", "second": "Hf", "second_percent": 27, "third": "Ti", "third_percent": 27, "fourth": null, "fourth_percent": 0, "nitrogen": 0}, "nominal_atomic_percent": {"Al": 16.61, "Hf": 9.75, "O": 63.9, "Ti": 9.75}, "method": "One cell of this glass, which learned potentials quenched from the melt and DFT then relaxed. One cell's values scatter about the glass's. Springs kept the hot anions from pairing. So fast a quench leaves more disorder than a real glass has, and the composition may really crystallise or unmix. VASP then calculated the cells in r²SCAN+rVV10 at one k-point, without spin. A cell counts as relaxed if no force is over 0.15 eV/Å. A learned potential proposes how the ions follow a strain or a field, and directions in which it slides are pinned. That can leave one cell's modulus a fifth too high. The moduli are Voigt's averages, an upper bound. Neighbours are counted within 1.32 times the cation's usual distance to its three nearest anions, and their means are over the cations. The mean bond length averages each kind of bond's median. The formation energy is from the elements' crystals and molecules, whose runs had their own cutoff and k-meshes, with no correction. The electrons' responses are plain r²SCAN's. The spectrum is of independent electrons on a finer mesh, with the empty bands raised by HSE06's shift. Tauc's line is fitted where α is 30,000 to 200,000 per cm, and no gap is given where it ends well below the cells' lowest transitions. The index is at 633 nm, from ε∞ in a finite field, with that spectrum's dispersion.", "check_against_measurements": {"summary": "Against measurements on dense films and bulk glasses of oxides and oxynitrides, this method's mean error, and its root-mean-square error in a change, were: density 1% low and 5% (45 cases); Young's modulus 18% low and 21% (29 cases); index 1% high and 3% (34 cases); dielectric constant κ 3% low and 37% (76 cases); Tauc gap 13% low and 23% (31 cases, and 1 with no value). Over amorphous materials of all sorts, they were 1% high and 2% for 50 bond lengths, and 1% high and 13% for 53 coordination numbers. No formation energy or thermal conductivity was compared.", "properties": {"density": {"bar": "met", "least_change_taken_as_resolved": "12%"}, "Young's modulus": {"bar": "missed, with an error in a change of 21% (23% among films), against a bar of 11% and 64% for predicting no change", "least_change_taken_as_resolved": "26%"}, "refractive index": {"bar": "missed, with an error in a change of 4.1% among films, against a bar of 3.5% and 19% for predicting no change", "least_change_taken_as_resolved": "7%"}, "dielectric constant κ": {"bar": "missed, with an error in a change of 37% (45% among films), against a bar of 15% and 90% for predicting no change", "least_change_taken_as_resolved": "57%"}, "Tauc gap": {"bar": "missed, with an error in a change of 23%, against a bar of 9% and 39% for predicting no change", "least_change_taken_as_resolved": "26%"}, "mean bond length": {"bar": "missed, with an error in a change of 2.7% among films, against a bar of 2% and 22% for predicting no change", "least_change_taken_as_resolved": "4%"}, "mean coordination number": {"bar": "missed, with an error in a change of 13% (15% among films), against a bar of 10% and 69% for predicting no change", "least_change_taken_as_resolved": "17%"}}}, "atoms_in_the_cell": {"Al": 16, "Hf": 10, "O": 64, "Ti": 10}, "density_g_per_cm3": 5.491, "youngs_modulus_gpa": 168.191, "mean_coordination": 5.444, "mean_bond_length_angstrom": 1.951, "formation_energy_ev_per_atom": -3.384, "static_dielectric_constant": 16.345, "refractive_index": 2.038, "tauc_gap_ev": 4.074, "bulk_modulus_gpa": 146.749, "shear_modulus_gpa": 64.245, "electronic_dielectric_constant": 4.003, "hse06_gap_between_levels_at_gamma_ev": 3.992, "failures": [], "structure_from_the_learned_potential": {"cubic_cell_side_angstrom": 10.404, "positions_angstrom": {"Al": [[8.682, 6.113, 9.569], [0.855, 7.65, 2.898], [1.69, 2.342, 3.104], [9.634, 8.438, 5.61], [0.329, 6.97, 7.988], [4.867, 9.259, 0.598], [1.136, 4.519, 4.891], [5.304, 3.904, 1.662], [6.635, 0.964, 1.155], [3.651, 6.586, 2.07], [6.969, 8.862, 2.976], [3.438, 1.558, 5.78], [6.627, 6.78, 1.15], [7.893, 3.912, 0.578], [6.272, 2.601, 6.855], [10.333, 4.692, 1.809]], "Hf": [[9.385, 0.137, 3.618], [4.601, 4.33, 4.604], [9.13, 4.33, 6.565], [8.511, 1.055, 8.64], [9.242, 9.182, 0.269], [4.075, 2.028, 9.449], [8.481, 5.921, 3.861], [6.041, 7.108, 5.788], [0.758, 2.315, 10.057], [1.934, 0.021, 1.384]], "O": [[6.446, 8.976, 6.7], [10.159, 5.584, 5.211], [9.516, 10.233, 5.778], [5.412, 8.297, 4.033], [9.525, 1.984, 4.484], [8.17, 7.329, 5.339], [4.033, 3.761, 0.325], [8.176, 4.183, 4.8], [2.043, 8.842, 8.555], [5.818, 3.217, 3.297], [0.267, 1.046, 8.191], [4.716, 2.821, 5.977], [0.464, 7.922, 6.631], [6.206, 5.691, 4.39], [7.442, 9.828, 4.368], [2.667, 5.21, 5.483], [7.868, 1.286, 2.583], [7.465, 7.209, 2.616], [5.45, 3.105, 8.448], [6.646, 6.778, 7.795], [5.007, 7.457, 1.291], [4.915, 5.448, 6.45], [6.929, 1.856, 5.254], [3.238, 9.966, 2.954], [1.761, 0.77, 6.087], [1.863, 6.214, 8.447], [7.317, 4.89, 9.432], [1.066, 4.207, 0.449], [3.865, 7.724, 6.115], [0.854, 0.724, 3.074], [7.689, 7.505, 10.233], [10.309, 7.541, 9.647], [4.502, 0.12, 5.263], [4.878, 0.737, 0.301], [9.12, 2.654, 9.922], [0.605, 3.384, 6.162], [8.63, 9.368, 8.546], [4.137, 5.569, 8.718], [8.692, 3.893, 2.378], [0.069, 0.383, 0.371], [2.906, 2.582, 4.341], [7.75, 0.292, 10.367], [2.041, 2.062, 1.389], [2.283, 3.235, 8.899], [10.349, 8.636, 4.001], [10.239, 6.249, 2.685], [7.074, 4.192, 6.955], [9.432, 5.773, 7.991], [2.315, 0.811, 9.744], [5.474, 8.884, 9.385], [0.939, 3.938, 3.208], [8.636, 9.307, 2.118], [6.042, 9.783, 1.84], [6.516, 2.715, 0.814], [6.524, 5.093, 1.305], [2.564, 6.355, 0.652], [0.818, 8.544, 1.322], [9.202, 5.224, 0.511], [8.921, 2.386, 7.103], [4.087, 4.995, 2.676], [3.626, 1.059, 7.646], [2.616, 7.435, 3.283], [6.755, 0.977, 7.543], [3.1, 8.973, 0.486]], "Ti": [[10.352, 1.548, 6.114], [1.983, 0.156, 7.973], [5.94, 4.946, 8.27], [3.275, 6.219, 6.968], [7.664, 2.754, 3.652], [6.883, 8.509, 8.481], [6.376, 0.138, 5.685], [1.849, 7.815, 10.115], [3.767, 8.949, 4.296], [2.697, 4.76, 9.854]]}}, "structure_relaxed_by_dft": {"cubic_cell_side_angstrom": 10.4, "positions_angstrom": {"Al": [[8.678, 6.114, 9.565], [0.85, 7.647, 2.899], [1.702, 2.344, 3.097], [9.628, 8.436, 5.617], [0.326, 6.957, 7.985], [4.861, 9.248, 0.609], [1.121, 4.533, 4.874], [5.3, 3.897, 1.664], [6.632, 0.957, 1.155], [3.642, 6.58, 2.07], [6.977, 8.864, 2.981], [3.443, 1.558, 5.779], [6.622, 6.771, 1.152], [7.884, 3.909, 0.578], [6.272, 2.598, 6.85], [10.324, 4.689, 1.8]], "Hf": [[9.387, 0.136, 3.614], [4.599, 4.326, 4.6], [9.114, 4.329, 6.552], [8.513, 1.049, 8.629], [9.239, 9.179, 0.267], [4.075, 2.034, 9.46], [8.469, 5.929, 3.856], [6.033, 7.114, 5.788], [0.752, 2.314, 10.053], [1.931, 0.024, 1.375]], "O": [[6.436, 8.98, 6.705], [10.141, 5.592, 5.211], [9.529, 10.235, 5.785], [5.421, 8.315, 4.046], [9.507, 1.983, 4.48], [8.161, 7.334, 5.34], [4.031, 3.762, 0.325], [8.159, 4.186, 4.786], [2.031, 8.843, 8.565], [5.817, 3.214, 3.298], [0.281, 1.054, 8.187], [4.719, 2.825, 5.976], [0.471, 7.914, 6.63], [6.204, 5.698, 4.393], [7.462, 9.818, 4.377], [2.662, 5.206, 5.46], [7.859, 1.272, 2.576], [7.453, 7.212, 2.618], [5.445, 3.103, 8.438], [6.637, 6.783, 7.792], [5.002, 7.447, 1.299], [4.909, 5.443, 6.454], [6.929, 1.852, 5.259], [3.254, 9.97, 2.951], [1.772, 0.772, 6.089], [1.861, 6.194, 8.43], [7.305, 4.896, 9.431], [1.059, 4.208, 0.443], [3.859, 7.715, 6.103], [0.863, 0.728, 3.07], [7.68, 7.503, 10.235], [10.298, 7.527, 9.644], [4.504, 0.121, 5.273], [4.866, 0.72, 0.307], [9.104, 2.653, 9.916], [0.598, 3.388, 6.137], [8.638, 9.36, 8.532], [4.133, 5.558, 8.715], [8.698, 3.856, 2.364], [0.069, 0.39, 0.364], [2.921, 2.57, 4.33], [7.749, 0.28, 10.356], [2.038, 2.067, 1.38], [2.278, 3.229, 8.89], [10.334, 8.628, 4.004], [10.238, 6.244, 2.68], [7.075, 4.188, 6.953], [9.424, 5.763, 7.986], [2.323, 0.81, 9.742], [5.461, 8.868, 9.389], [0.929, 3.928, 3.201], [8.642, 9.293, 2.119], [6.049, 9.77, 1.838], [6.502, 2.706, 0.808], [6.531, 5.085, 1.325], [2.567, 6.351, 0.642], [0.815, 8.548, 1.325], [9.187, 5.227, 0.518], [8.923, 2.383, 7.094], [4.083, 4.989, 2.676], [3.629, 1.08, 7.646], [2.61, 7.437, 3.274], [6.758, 0.978, 7.542], [3.098, 8.961, 0.502]], "Ti": [[10.355, 1.555, 6.114], [1.993, 0.163, 7.971], [5.93, 4.943, 8.267], [3.267, 6.207, 6.949], [7.668, 2.746, 3.647], [6.879, 8.514, 8.484], [6.38, 0.13, 5.677], [1.849, 7.818, 10.12], [3.766, 8.959, 4.296], [2.688, 4.759, 9.835]]}}, "run_times": ["melt and quench on the learned potential PET-MAD-S 1.6 (with VASP's single points, to correct its pressure), 6 runs (97 to 102 atoms): 2,945 to 9,471 s each on 4 vCPUs (AMD EPYC, Intel Xeon).", "r²SCAN+rVV10 relaxation in VASP, 6 runs (97 to 102 atoms): 522 to 3,463 s each on 16 vCPUs (AMD EPYC, Intel Xeon).", "r²SCAN response to a field in VASP, 4 runs (97 to 102 atoms): 1,042 to 2,124 s each on 16 vCPUs (AMD EPYC, Intel Xeon).", "r²SCAN+rVV10 force constants in VASP, 4 runs (97 to 102 atoms): 422 to 1,188 s each on 16 vCPUs (AMD EPYC, Intel Xeon).", "r²SCAN+rVV10 elastic constants in VASP, 6 runs (97 to 102 atoms): 854 to 2,165 s each on 16 vCPUs (AMD EPYC, Intel Xeon).", "HSE06 levels in VASP, 4 runs (97 to 102 atoms): 171 to 273 s each on 16 vCPUs (AMD EPYC, Intel Xeon).", "r²SCAN optical spectrum in VASP, 4 runs (97 to 102 atoms): 605 to 858 s each on 16 vCPUs (AMD EPYC)."]}